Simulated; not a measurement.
{"formula": "CaPtO3", "space_group": "R-3", "property": "orbital make-up of the electronic states", "method": {"name": "r²SCAN, with Löwdin's projections of the states", "program": "our DFT code", "known_error": "In our tests on 61 crystals, our DFT code and VASP agreed within 0.05 eV on a centre and 1 point on a share nine times in ten, but another choice of orbitals often changes a share by 10 to 60% of itself, and typically moves a centre by 0.1 eV, or by 0.3 for an early metal's d and 0.7 for a metal's p."}, "notes": ["Our DFT code projects the states on free atoms' orbitals, made orthogonal by Löwdin's method, and our own script averages over energy, so counts and shares are approximate.", "A shell's centre is the mean energy of the middle 80% of its filled states, over all its element's atoms, and its marks are the means around their 10% and 90% points. Its count includes its share of the bonds, so a formally empty shell has one too.", "What a shell has below the lowest energy that is counted, as in the 2s bands of N, O and F, is left out, so its count can be short.", "Energies are from the valence-band top, and states are counted down to −12 eV. A shell may have gaps between its marks, so its centre is a mean and needn't be a level. Weight in a distant band can pull a mark far out, and the centre too.", "The shares of the highest filled and the lowest empty state are means over any states that are degenerate with them. Those within 0.3 eV can differ, since a flatter band nearby can outweigh that state.", "The rest of the states lies in shells that aren't named, such as most elements' outer s, or in no orbital, as between the atoms. Most metals' empty p shells aren't projected on, so their neighbours' counts and shares take in part of that weight.", "The empty d shell of Ca is projected on for the shares, and not for the counts.", "The d shell of Ca is wide enough to take in part of the neighbours' states, so its weight in the filled states can be too high.", "These states are calculated without spin–orbit coupling, which would split Pt 5d.", "The remaining notes are on the crystal's structure and ground state.", "In our tests on compounds of Rh, Ir, Pd, Pt or Au with oxygen or a halogen, the gap in r²SCAN was typically 30 to 50% narrower than HSE06's, which may itself be too wide."], "structure": {"cell": {"a": 5.434, "c": 14.948}, "sites": [["Ca", "6c", 0, 0, 0.1375], ["Pt", "6c", 0, 0, 0.3386], ["O", "18f", 0.0162, 0.3765, 0.9274]], "relaxed_in": "r²SCAN", "starting_structure": "a calculated one from the Open Quantum Materials Database"}, "values": {"filled_shells": {"Pt 5d": {"electrons_per_atom": 7.6, "centre_eV": -3.65, "lower_mark_eV": -6.5, "upper_mark_eV": -0.4}, "O 2p": {"electrons_per_atom": 5.0, "centre_eV": -3.47, "lower_mark_eV": -6.3, "upper_mark_eV": -0.7}}, "shares_within_0.3_eV_of_the_valence_band_top_percent": {"O 2p": 52, "Pt 5d": 43, "Ca 3d": 2, "the rest": 3}, "shares_within_0.3_eV_of_the_conduction_band_bottom_percent": {"Pt 5d": 49, "O 2p": 33, "Ca 3d": 6, "the rest": 12}, "shares_of_the_highest_filled_state_percent": {"O 2p": 54, "Pt 5d": 41, "Ca 3d": 1, "the rest": 3}, "shares_of_the_lowest_empty_state_percent": {"Pt 5d": 49, "O 2p": 32, "Ca 3d": 5, "the rest": 13}}, "ground_state": {"method": "r²SCAN", "program": "our DFT code", "energy_above_hull_meV_per_atom": 76, "magnetic_order": "none"}, "notes_on_the_results": {"notes": ["The remaining notes are on the crystal's structure and ground state.", "The crystal lies 76 meV per atom above another structure of this formula, a measured one (COD 9010961) in space group Cmcm."]}, "run_times": {"this_property": ["Our DFT code, r²SCAN single point with density of states, 2 runs (10 atoms, 6×6×6 k-mesh, 13×13×13 k-mesh for the density of states): 19 to 36 s each on 16 vCPUs (Intel Xeon).", "Of these, the runs added for the analysis of the shells (methods run: r²SCAN) used 9.6 vCPU-minutes.", "Of these, the runs added for the analysis of the band edges (methods run: r²SCAN) used 5.1 vCPU-minutes.", "A calculation may also rest on runs that weren't added for it."]}}